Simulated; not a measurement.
{"formula": "K2ScPaTe4", "space_group": "P2/m", "property": "plasma frequency and Fermi velocity", "method": {"name": "r²SCAN+rVV10", "program": "The DFT code and BoltzTraP2 26.3.1", "known_error": "In our tests on 28 metals, its plasma frequencies missed the measured ones by 13% in the median and were mostly too high, most of all in the magnets Fe and FeSn, at 1.7 and 2.6 times the measured."}, "notes": ["BoltzTraP2 interpolated the bands from 295 irreducible k-points. The sums over the Fermi surface are at 300 K, without spin–orbit coupling. The plasma frequency is Drude's, unscreened. All electrons are taken to have one mean free path λ, which isn't calculated. Correlations that make electrons heavier are left out.", "In reality an actinide's 5f bands are much changed by spin–orbit coupling and by correlation, which are left out, so these figures are only a rough guide wherever those bands reach the Fermi level.", "These are the figures of the magnetic order that is given, and can change much with that order.", "The remaining notes are on the crystal's structure and ground state.", "Few compounds of Pa have been made, so a missing competing phase is likelier than usual.", "A partly filled 5f shell has several states in r²SCAN, and a calculation can end in one that is up to 0.1 eV per atom above the lowest, with another gap and another ranking of the magnetic orders. In our tests, r²SCAN's volumes for metals with moments on uranium, plutonium or americium ran from 6% too small to 15% too large.", "The ground state's moments on protactinium are the spins alone, without the orbital moments that spin–orbit coupling brings. The real moments on protactinium, and their order, may be quite different, and in many such metals they vanish.", "DFT can miss strong correlation in the 5f bands of protactinium, so the real states at the Fermi level may be quite different.", "r²SCAN+rVV10 can give a metal moments that are too large, or that the real one lacks, and can choose the wrong order."], "caution": "Some of these results are doubtful; see the notes after them.", "values": {"plasma_frequency_eV": 0.93, "rms_fermi_velocity_1e5_m_per_s": 1.96, "resistivity_times_mean_free_path_1e-16_ohm_m2": 116, "lowest_plasma_frequency_eV": 0.14, "highest_plasma_frequency_eV": 1.37, "resistivity_times_mean_free_path_along_best_axis_1e-16_ohm_m2": 59.6, "resistivity_times_mean_free_path_along_worst_axis_1e-16_ohm_m2": null}, "structure": {"cell": {"a": 7.606, "b": 4.329, "c": 8.566, "beta": 106.7}, "sites": [["K", "1a", 0, 0, 0], ["K", "1e", 0.5, 0.5, 0], ["Sc", "1f", 0, 0.5, 0.5], ["Pa", "1g", 0.5, 0, 0.5], ["Te", "2m", 0.2231, 0, 0.7055], ["Te", "2n", 0.2484, 0.5, 0.2847]], "relaxed_in": "r²SCAN+rVV10", "starting_structure": "a calculated one from the Alexandria database"}, "ground_state": {"method": "r²SCAN+rVV10", "program": "dft", "energy_above_hull_meV_per_atom": 23, "magnetic_order": "antiferromagnetic", "kind_of_order_is_decided_in_this_method": false}, "notes_on_the_results": {"notes": ["The plasma frequency is 1.37 eV along a, 0.85 along b and 0.14 normal to the ab plane, with a root mean square of 0.93. On their own k-mesh, these sums have 0.29 states per eV and atom at the Fermi level.", "The resistivity times λ is 59.6 × 10⁻¹⁶ Ω m² along a, 115 along b and 3900 normal to the ab plane, with a harmonic mean of 116. A product of over 999 isn't given as a value, since it is only rough, and the k-mesh's noise can make it far too low.", "A plasma frequency under 0.2 eV may be mostly the k-mesh's noise.", "The remaining notes are on the crystal's structure and ground state.", "The magnetic order is undecided, since the lowest states are too close to rank with confidence.", "Spin–orbit coupling takes the ground state's density of states at the Fermi level from 0.32 to 0.39 per eV per atom."]}, "run_times": {"this_property": ["r²SCAN+rVV10 single point with band energies, 5 runs (16 atoms, 168 k-points, spin-polarised): from 43 s (bands at 46 k-points) to 2.4 min (bands at 295 k-points) on 16 vCPUs, summing to 8.3 min.", "BoltzTraP2, band interpolation and Boltzmann transport, 3 runs (16 atoms, 12 bands): from 2 s (295 irreducible k-points) to 3 s (121 irreducible k-points) on 4 vCPUs (AMD EPYC), summing to 8 s.", "Together these used 2.2 vCPU-hours."]}}